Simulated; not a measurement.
{"formula": "BaSO4", "space_group": "Pnma", "property": "the elastic constants, and the bulk, shear and Young's moduli", "method": {"name": "small strains, starting from the crystal as relaxed in SCAN", "program": "VASP 6.6.1", "run_in": "SCAN", "as_run": ["VASP strained the relaxed crystal, in SCAN."], "in_general": "The cell is strained slightly along each independent direction, its atoms are relaxed, and the elastic constants are read from the stresses, in the ground state's own method and magnetic order. The moduli are Hill's means for a dense polycrystal at 0 K. They say how a perfect crystal gives at first, and nothing of when it yields or breaks. Our DFT code, VASP or ABINIT gives the forces and stresses, and our own scripts fit the constants to them. Outside our DFT code they also relax the atoms, and they correct VASP's stress for its cutoff."}, "notes": ["VASP strained the relaxed crystal, in SCAN."], "structure": {"cell": {"a": 8.882, "b": 5.445, "c": 7.156}, "sites": [["Ba", "4c", 0.1846, 0.25, 0.1577], ["S", "4c", 0.0624, 0.25, 0.6899], ["O", "4c", 0.1845, 0.25, 0.5502], ["O", "4c", 0.4128, 0.25, 0.8959], ["O", "8d", 0.0791, 0.0294, 0.8109]], "relaxed_in": "SCAN", "starting_structure": "a measured one from the Crystallography Open Database"}, "values": {"bulk_modulus_in_GPa": 61, "shear_modulus_in_GPa": 25, "Young's_modulus_in_GPa": 65}, "notes_on_the_results": {"notes": ["Elastic constants in GPa (atoms relaxed under strains of about 1%, x along a and y in the plane of a and b): C₁₁ = 102, C₁₂ = 53.4, C₁₃ = 36.5, C₂₂ = 84.3, C₂₃ = 31.5, C₃₃ = 124, C₄₄ = 12.2, C₅₅ = 36.1, C₆₆ = 24.7.", "A polycrystal, by Hill's mean: bulk modulus 61.1 GPa, shear modulus 24.8 GPa, Young's modulus 65.4 GPa, Poisson's ratio 0.32."]}, "run_times": {"this_calculation": ["The learned potential PET-OMat, finite-difference Hessian to precondition DFT's relaxation, 7 runs (24 atoms): 9 to 14 s each on 4 vCPUs (AMD EPYC), summing to 83 s.", "VASP, SCAN relaxation in a fixed cell for the elastic constants, 7 runs (24 atoms, 48 k-points): from 10 min (5 steps) to 57 min (21 steps) on 16 vCPUs, summing to 4.3 h.", "Together these used 70 vCPU-hours."]}}